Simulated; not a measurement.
{"formula": "Na2AgCeBr8", "space_group": "P-1", "property": "band gap", "method": {"name": "HSE06, without phonons or spin–orbit coupling", "program": "dft", "known_error": "We have no test on such magnets, and in our tests on 44 magnetic insulators of 3d metals HSE06 missed the measured gap by 0.7 eV on average."}, "notes": ["Whether the gap is direct is judged in the zone of the magnetic cell, which is twice as large as the crystal's primitive cell and folds its bands.", "The remaining notes are on the crystal's structure and ground state.", "r²SCAN leaves the 4f electron of trivalent Ce at the Fermi level, which can make an insulator a metal. A partly filled 4f shell has several states in r²SCAN, and a calculation can end in one that is up to 0.1 eV per atom above the lowest.", "r²SCAN+rVV10 can choose the wrong magnetic order, or give one to a crystal that really has none."], "caution": "The crystal's structure or ground state is in some doubt; see the notes after the results.", "structure": {"cell": {"a": 6.654, "b": 7.976, "c": 8.204, "alpha": 87.16, "beta": 87.44, "gamma": 58.09}, "sites": [["Na", "2i", 0.5026, 0.4982, 0.2364], ["Ag", "1a", 0, 0, 0], ["Ce", "1b", 0, 0, 0.5], ["Br", "2i", 0.0205, 0.2583, 0.2714], ["Br", "2i", 0.0231, 0.2241, 0.7541], ["Br", "2i", 0.454, 0.7815, 0.9905], ["Br", "2i", 0.4878, 0.7574, 0.4892]], "relaxed_in": "r²SCAN+rVV10", "starting_structure": "a calculated one from the Alexandria database"}, "values": {"band_gap_eV": 1.17, "gap_type": "indirect", "least_direct_gap_eV": 1.25, "sizes_of_the_largest_moments_within_atomic_spheres_μB": {"Ag": 0.32, "Br": 0.14}}, "ground_state": {"method": "r²SCAN+rVV10", "program": "dft", "energy_above_hull_meV_per_atom": 36, "band_gap_eV": 0.43, "magnetic_order": "antiferromagnetic", "kind_of_order_is_decided_in_this_method": false}, "notes_on_the_results": {"notes": ["The remaining notes are on the crystal's structure and ground state.", "The crystal's relaxation moved far from the starting structure.", "The magnetic order is undecided, since the lowest states are too close to rank with confidence.", "The gap depends on the order: in r²SCAN+rVV10 and on the same k-points, another state, with a net moment of 1.0 μB per formula unit, has a gap that is 0.06 eV narrower.", "Its Ce comes out tetravalent, with no moment, which is doubtful in a compound without N, O, F or Cl: in our tests Ce was trivalent in all 30 such compounds that had a gap and a measured structure, though most of their formulas ask for that. So the real crystal, if it exists, may have moments on Ce, and then a narrower gap or none, whatever the method's usual error."]}, "run_times": {"this_property": ["HSE06 single point with band energies (24 atoms, 12 k-points, bands at 4 k-points, spin-polarised): 14 min on 32 vCPUs (Intel Xeon)."]}}